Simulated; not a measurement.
{"film": "amorphous SiO₂ of low density", "guest": "Rb", "method": "Plane-wave PAW DFT in our DFT code, at Γ, in fixed periodic cells with one added atom of the guest. Many starts were proposed by a learned potential, and r²SCAN found every structure here, with a cutoff of 330 eV, coarse grids and a held total spin. Energies are single points at those structures, with a free spin and the program's search for lower electronic states, in r²SCAN, r²SCAN+rVV10 and PBEsol at 570 eV, and in HSE06 and DD-PBE0 at 510 eV. (The cutoffs are smooth, and the program's warnings quote their upper ends, 10% higher.) Another method may prefer another site, spin or path than r²SCAN's. DD-PBE0 is PBE0 with 1/ε∞ of exact exchange, here 0.51. A full shell with a wide gap was tested for a magnetic state only in r²SCAN. There is no spin–orbit coupling, and no thermal or zero-point term. A cell's highest filled and lowest empty Kohn–Sham levels are given where they lie at the guest, shifted for its images, which can put them outside the gap.", "cells": "The film is modelled by 5 periodic cells, with no surface, which were chosen from 12 for a low energy and a wide gap. Each was built from chosen groups, with no dangling bond, by Wooten, Winer and Weaire's bond switching on our own rough springs, at a chosen 1.8 g/cm³, so its chemistry is assumed, and a deposited film has more defects. The learned potential PET-MAD-S 1.6 then relaxed each, with or without a brief anneal, and kept whichever of 60 or more local disturbances lowered it, and r²SCAN+rVV10 relaxed it to zero stress. This record uses 2 of them.", "check_against_measurements": "We found no measured energy of solution or charge level to check these against. Ten ions' bonds in silica, two silicate glasses and As₂Se₃ were a mean of 3.7% from those in X-ray absorption, and mostly too long, which missed our mark of 3%. The measured ions have compensating charges nearby, which these lack, and six are in a glass of another composition.", "known_errors": "Cells scatter by a median 0.14 eV, and in 10 trials another seed's first search moved the stablest energy by a mean of 0.15 eV (each about 6% of a typical one), and at worst by 0.65 eV. In cells four times as large, 9 energies at charge +1 moved by a mean of 0.02 eV (about 1%), 16 at +2 by 0.10 eV (2%), and 10 at higher charges by 0.25 eV (5%), and at worst by 0.53 eV. About a tenth of charged sites have a potential that is centred away from the guest, and can be further off. VASP's r²SCAN, at the same structures, differed from 21 energies of solution by a mean of 0.04 eV (1.5%). A search twice as hard found a site over 0.1 eV lower for 16 of 81 charges, and ended that much higher for 3. Real films have rarer and deeper sites, and other defects, than a few small cells do, and their density may differ.", "film_alone": {"atoms_in_a_cell": {"Si": 36, "O": 72}, "density_g_per_cm3": 1.97, "r²SCAN_permittivity_at_Γ_as_a_median_of_three_cells": {"static": 3.31, "optical": 1.98}, "gap_at_Γ_eV": {"r²SCAN": 6.48, "r²SCAN+rVV10": 6.36, "PBEsol": 5.73, "HSE06": 7.53, "DD-PBE0": 10.99}}, "definitions": "An energy of solution is that of moving one atom from its own crystal (bcc Rb, relaxed in each semilocal method on a dense mesh), or from the vacuum, to the lowest site found in a cell. Any electrons go to or from the middle of that method's gap. A real contact sets another Fermi level, and each eV higher adds the charge × 1 eV, so a negative energy needn't mean that the metal dissolves. A charge is the whole cell's, and needn't be the guest's oxidation state. Its images are corrected by Kumagai and Oba's scheme. Charges from 0 to +1 were tried. A learned potential relaxed over 100 starts in a cell, in its voids and its bonds, and at each charge r²SCAN relaxed the lowest few and some others. The guest replaces no atom, so a slow reaction with the film could end lower. A charge has values only if r²SCAN leaves no loose electron, hole or spin in the film in at least half of the cells, though the film's own bonds may take up or give a pair of electrons. A level under 0 or over the gap lies in a band. Two of the film's atoms count as bonded up to 0.33 Å over their covalent radii's sum, unless both are Si, Ge, B or P and they share two or more N, O or C neighbours. A bond is listed as broken or made only if their distance also changes by over 0.5 Å, and a metal's contacts with metals, Si or Ge aren't listed.", "stablest_charge_at_mid-gap": {"r²SCAN": "+1", "r²SCAN+rVV10": "+1", "PBEsol": "+1", "HSE06": "+1", "DD-PBE0": "+1"}, "its_mean_energy_of_solution_eV": {"from_its_crystal": {"r²SCAN": -2.44, "r²SCAN+rVV10": -2.62, "PBEsol": -2.22}, "from_the_free_atom": {"r²SCAN": -3.18, "r²SCAN+rVV10": -3.44, "PBEsol": -3.05, "HSE06": -3.3, "DD-PBE0": -3.86}}, "references'_moments_μB": {"the_free_atom": 1.0}, "methods_agree_on": {"the_sign_from_its_crystal": true, "the_sign_from_the_free_atom": true}, "by_charge": {"+1": {"mean_from_its_crystal_eV": {"r²SCAN": -2.44, "r²SCAN+rVV10": -2.62, "PBEsol": -2.22}, "mean_from_the_free_atom_eV": {"r²SCAN": -3.18, "r²SCAN+rVV10": -3.44, "PBEsol": -3.05, "HSE06": -3.3, "DD-PBE0": -3.86}, "r²SCAN_lowest_sites": {"cell 1": {"from_its_crystal_eV": -2.44, "charge_correction_in_that_eV": 0.55, "film's_bonds_changed": "none", "neighbours_Å": "O 2.95, O 2.96, O 3.00, O 3.15", "guest's_Bader_charge_e": 0.95, "cell's_moment_μB": 0, "atoms_within_3.6_Å_of_the_guest_xyz": "O 1.45 0.53 -2.52; O -1.93 -1.88 1.21; O 1.72 -2.43 0.36; O 1.28 -1.93 -2.13"}, "cell 2": {"from_its_crystal_eV": -2.44, "charge_correction_in_that_eV": 0.53, "film's_bonds_changed": "none", "neighbours_Å": "O 2.99, O 3.01, O 3.02, O 3.02, O 3.29, O 3.36", "guest's_Bader_charge_e": 0.94, "cell's_moment_μB": 0, "atoms_within_3.6_Å_of_the_guest_xyz": "O -1.35 2.64 -0.37; O -0.88 -2.49 -1.44; O -2.47 1.12 1.33; O 2.69 1.39 0.05; O 1.70 -2.68 -0.86; O 1.06 2.97 -1.15; O 2.21 1.06 2.54"}}}}, "charges_with_no_value": {"0": "In r²SCAN an electron lies in the film, away from the guest, in most or all of the cells."}, "run_times": ["the guest's starting places, by geometry alone, 2 runs: 8 to 9 s each on 4 vCPUs (AMD EPYC 9755).", "relaxations with a learned potential, and not DFT, 8 runs (109 atoms): 4 to 32 s each on one shared H100.", "relaxations at each charge, in r²SCAN at the searches' cutoff, in our DFT code, 2 runs (109 atoms): 41 to 42 s each on one H100.", "single points in r²SCAN, then r²SCAN+rVV10, then PBEsol, with the search for lower states, in our DFT code, 4 runs (108 to 109 atoms): 68 to 143 s each on 8 vCPUs (AMD EPYC, AMD EPYC 9755, Intel Xeon).", "single points in HSE06, then DD-PBE0, with the search for lower states, in our DFT code, 2 runs (108 atoms): 13 to 14 s each on one H200.", "single points in HSE06, then DD-PBE0, with the search for lower states, in our DFT code, 2 runs (109 atoms): 14 to 24 s each on one H100.", "relaxations of the film with the guest taken out, in r²SCAN at the searches' cutoff, in our DFT code, 2 runs (108 atoms): 50 to 63 s each on 4 vCPUs (AMD EPYC 9755).", "the free atom in r²SCAN, in our DFT code (1 atoms): 24 s on 8 vCPUs (AMD EPYC).", "the free atom in r²SCAN+rVV10, in our DFT code (1 atoms): 31 s on 8 vCPUs (AMD EPYC).", "the free atom in PBEsol, in our DFT code (1 atoms): 10 s on 8 vCPUs (AMD EPYC).", "the free atom in HSE06, in our DFT code (1 atoms): 27 s on 8 vCPUs (AMD EPYC).", "the free atom in DD-PBE0, in our DFT code (1 atoms): 45 s on 8 vCPUs (AMD EPYC 9755).", "the guest's own crystal, relaxed in r²SCAN, in our DFT code (1 atoms): 12 s on 8 vCPUs (AMD EPYC).", "the guest's own crystal, relaxed in r²SCAN+rVV10, in our DFT code (1 atoms): 15 s on 8 vCPUs (AMD EPYC).", "the guest's own crystal, relaxed in PBEsol, in our DFT code (1 atoms): 9 s on 8 vCPUs (AMD EPYC)."]}